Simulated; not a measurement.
{"formula": "Ce2NiO2Se2", "space_group": "P-4m2", "property": "band gap", "method": {"name": "HSE06, without phonons or spin–orbit coupling", "program": "dft", "known_error": "In our tests HSE06 left no gap in two magnets that are measured to have one of about 1 eV or more."}, "notes": ["The calculation keeps the crystal's symmetry, so it could miss a gap that needs orbitals or charges to order, or atoms to pair.", "The remaining notes are on the crystal's structure and ground state.", "r²SCAN leaves the 4f electron of trivalent Ce at the Fermi level, which can make an insulator a metal. A partly filled 4f shell has several states in r²SCAN, and a calculation can end in one that is up to 0.1 eV per atom above the lowest.", "Without a U, r²SCAN can turn an insulating sulfide or selenide with moments into a metal, as r²SCAN did GaV₄S₈ in our tests, though most such metals had no gap in HSE06 either.", "r²SCAN can give a metal moments that are too large, or that the real one lacks, and can choose the wrong order."], "values": {"band_gap_eV": 0.0}, "structure": {"cell": {"a": 3.979, "c": 7.854}, "sites": [["Ce", "2g", 0, 0.5, 0.3419], ["Ni", "1a", 0, 0, 0], ["O", "1c", 0.5, 0.5, 0.5], ["O", "1d", 0, 0, 0.5], ["Se", "2g", 0, 0.5, 0.8448]], "relaxed_in": "r²SCAN", "starting_structure": "a guess, made by putting other elements into another crystal's structure, and relaxing or resizing it with learned potentials"}, "ground_state": {"method": "r²SCAN", "program": "dft", "energy_above_hull_meV_per_atom": 0, "band_gap_eV": 0.0, "magnetic_order": "ferrimagnetic", "kind_of_order_is_decided_in_this_method": false}, "notes_on_the_results": {"notes": ["It isn't counted as a half-metal in HSE06: the minority spin has a gap of 2.54 eV, but the Fermi level lies at or beyond its lower edge."]}, "run_times": {"this_property": ["HSE06 single point with band energies, 2 runs (7 atoms, 128 k-points, bands at 2 k-points, spin-polarised): 2.2 to 8.1 min each on 16 vCPUs.", "PBEsol+U single point, 4 runs (7 atoms, 18 k-points, spin-polarised): 11 to 20 s each on 4 vCPUs (Intel Xeon), summing to 69 s.", "PBEsol+U search for the lowest filling of the orbitals (7 atoms, 18 k-points, spin-polarised, light settings): 18 s on 4 vCPUs (Intel Xeon).", "Together these used 2.8 vCPU-hours."]}}